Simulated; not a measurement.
{"material": "amorphous SiO₂/largely crystalline HfO₂ with an oxide layer of 75% Sn and 25% Tm", "family": "dipole layers between amorphous silica and largely crystalline hafnia", "design": {"dopant": "Sn", "codopant": "Tm", "share": 25}, "added_cations_1e14_per_cm2": {"Sn": 5.44, "Tm": 1.81}, "method": "Learned potentials made this structure. NEP89 quenched the two films, and PET-MAD relaxed them, and then, with every mass set to 25 u, melted the middle of the stack at 5000 K, held it at 3200 K for 4.5 ps, cooled it to 1400 K in 9 ps and then to 100 K, and relaxed it. r²SCAN in our DFT code at 500 eV (PAW, Γ point, dipole correction) then relaxed it for up to 12 steps, towards 0.12 eV/Å. Atoms tagged 0 stayed where the potentials put them, and those tagged 2 moved as one body. The undoped stacks' and crystalline oxides' values were calculated beforehand in our DFT code, with the same PAW files. A threshold shift is the vacuum step of a blank, which is the same stack with a layer of HfO₂, less this stack's. The learned potential is poor for open 4f shells, so it melted Lu in place of Tm, and only the DFT relaxation tells the two apart. There Tm is trivalent, with its 4f electrons held in the core, so their levels are left out of the gap.", "check_against_measurements": "This method missed its check: for six elements, differences between mean shifts were 0.32 V off, where 0.25 was allowed and predicting no change gives 0.44. That supports a large change's direction, and not its size. The other quantities are unchecked. No measured shift was compared for Sn. No measured shift was compared for Tm.", "limits": "There is no silicon channel, gate metal or fixed charge, and the layer was put at the interface by hand. The potentials have no explicit long-range electrostatics. PET-MAD's energies favour large dipoles more than r²SCAN's do, so it probably exaggerates differences between layers. The slab's free faces can set its gap. The melt's height is fixed by an assumed volume for each oxide, which the added thickness mostly repeats.", "note": "This is one small glass. Its step scatters from glass to glass by 0.6 to 1.2 V, depending on the layer, so only the mean of many is a prediction. A state's shares are as our DFT code divides it among the atoms, and another division would give other shares.", "caution": "Some of these results are doubtful; see the notes after them.", "zero_of_the_shifts": "The blank only adds HfO₂ to HfO₂, which should shift nothing, yet its vacuum step lies 0.26 ± 0.05 V from that of the stack with no layer, for an unknown cause. So the zero of these shifts is unsure by about that much, and those from the blank were mostly more negative than the measured ones. This layer's mean shift is negative from the blank and positive from the stack with no layer, so the calculation doesn't show which way it moves a threshold.", "threshold_shift_of_all_cells_V": {"mean": -0.07, "standard_error": 0.075, "cells": 117, "mean_from_the_stack_with_no_layer": 0.19}, "r2SCAN": {"vacuum_step_hafnia_less_silica_eV": -1.731, "slab_gap_eV": 2.763, "highest_filled_state_shares": {"Si": 0.01, "O": 0.96, "Hf": 0.02, "Sn": 0.01, "Tm": 0.01}, "lowest_empty_state_shares": {"Si": 0.03, "O": 0.56, "Hf": 0.02, "Sn": 0.38, "Tm": 0.01}, "threshold_shift_V": -0.186, "largest_force_left_eV_per_angstrom": 0.081, "dopants": {"Sn": {"effective_coordination_number": 4.77, "oxygen_bond_angstrom": 2.028, "share_of_its_oxygens_on_Si": 0.41, "share_of_its_oxygens_on_Hf": 0.36}, "Tm": {"effective_coordination_number": 5.17, "oxygen_bond_angstrom": 2.219, "share_of_its_oxygens_on_Si": 0.2, "share_of_its_oxygens_on_Hf": 0.7}}, "Si_O_Si_bridges": 43, "oxygens_on_one_Si": 10, "O_O_bonds": 0}, "structure_from_the_learned_potentials": {"cell_angstrom": [10.5, 10.5, 29.0], "elements": "Si Si O O Si O Si O O O O O Si O O O Si O O O O Si O O Si O O O O O Si O O O O O O Si O O Si O O O Si O O O O O O Si O Si O O O Si O Si Si O Si Si Si Si Si O Si O Si O O O O Hf O Hf O O Hf O O Hf Hf Hf O Hf Hf O Hf O O O O O O O O Hf Hf O O O Hf Hf O Hf O O O O O Hf O O Hf Hf O O O Hf O O O O O Hf O O O Hf Hf O O O O Hf Hf Hf O O O O O O Sn O O O Sn O O O O O Sn Sn O Sn O Tm O Tm Sn O O", "tags": "11101100101010010100111100111001100011101110011100100000011110100000011022212222111112112111122221212221221222112112221111211121112221221121212111111111111111111111111", "positions_angstrom": [[8.881, 8.664, 11.104], [9.953, 4.51, 11.444], [9.382, 7.727, 9.893], [8.092, 8.083, 7.655], [0.169, 2.695, 9.028], [3.831, 5.877, 11.35], [3.524, 4.917, 7.681], [3.116, 3.634, 6.736], [1.527, 10.008, 9.936], [4.098, 6.416, 5.189], [4.207, 3.183, 11.302], [0.769, 2.7, 5.76], [0.577, 0.324, 10.984], [2.774, 8.664, 6.159], [2.64, 6.227, 7.322], [7.664, 1.484, 9.592], [5.498, 5.743, 5.821], [0.188, 3.961, 10.074], [1.29, 6.825, 5.233], [4.812, 10.078, 5.753], [4.722, 7.792, 12.792], [4.351, 4.612, 10.51], [0.147, 5.808, 12.056], [3.634, 0.587, 10.663], [6.309, 0.128, 5.947], [5.06, 5.32, 7.328], [10.437, 0.4, 16.361], [2.093, 7.57, 12.589], [3.395, 4.526, 9.214], [6.863, 2.955, 7.39], [2.055, 2.389, 6.716], [5.174, 2.024, 9.148], [8.787, 7.811, 12.507], [10.346, 6.828, 7.574], [1.585, 2.335, 8.274], [8.13, 5.674, 8.668], [9.324, 1.609, 14.464], [7.406, 0.731, 11.012], [5.942, 1.151, 11.544], [6.619, 6.899, 5.765], [8.735, 2.408, 13.164], [10.358, 1.418, 9.995], [6.895, 8.839, 14.059], [3.594, 10.123, 8.188], [2.75, 7.057, 5.928], [8.366, 4.677, 11.068], [5.916, 4.692, 10.034], [6.92, 6.867, 10.917], [6.418, 1.572, 5.188], [9.166, 7.465, 5.333], [8.457, 1.254, 12.087], [3.431, 10.082, 6.582], [10.021, 4.987, 5.823], [7.791, 7.989, 6.048], [2.642, 0.963, 6.218], [6.151, 4.342, 5.214], [6.517, 0.387, 7.532], [3.492, 7.429, 11.782], [7.582, 9.614, 10.843], [3.116, 9.845, 9.755], [4.707, 1.764, 10.685], [9.66, 3.036, 7.743], [7.324, 5.481, 10.135], [9.029, 7.041, 8.494], [10.364, 6.546, 5.963], [6.956, 3.012, 5.757], [6.589, 1.735, 8.418], [8.534, 3.008, 5.361], [9.867, 3.431, 6.168], [10.102, 9.624, 11.484], [6.713, 4.118, 14.7], [7.341, 9.453, 5.495], [6.097, 7.402, 23.806], [8.49, 9.151, 21.799], [3.29, 0.401, 23.753], [0.531, 0.387, 18.304], [5.768, 2.152, 21.995], [9.906, 0.398, 22.284], [6.097, 0.402, 23.806], [3.24, 9.153, 21.797], [0.437, 7.243, 18.26], [9.62, 3.964, 20.097], [1.425, 5.396, 18.274], [0.501, 3.717, 18.657], [8.155, 5.799, 19.654], [7.241, 9.151, 23.383], [0.987, 9.141, 14.432], [5.665, 3.86, 18.504], [4.655, 7.402, 22.279], [2.252, 9.71, 17.734], [3.206, 9.212, 19.602], [9.311, 5.942, 17.859], [4.282, 7.727, 16.317], [5.768, 5.651, 21.994], [3.239, 2.153, 21.797], [0.848, 0.398, 23.809], [3.239, 5.655, 21.797], [4.414, 3.805, 20.111], [8.538, 3.903, 23.758], [8.43, 9.248, 19.62], [1.993, 5.649, 23.384], [6.097, 3.903, 23.808], [0.518, 9.15, 21.996], [2.197, 1.775, 15.078], [7.242, 5.651, 23.384], [1.992, 2.15, 23.384], [4.92, 9.185, 18.355], [7.242, 2.151, 23.385], [0.847, 3.9, 23.812], [3.288, 3.902, 23.752], [7.124, 7.594, 19.471], [1.289, 7.38, 16.525], [8.489, 2.153, 21.8], [5.464, 7.167, 18.142], [3.837, 10.044, 15.126], [3.289, 7.402, 23.755], [9.905, 7.399, 22.284], [4.656, 3.903, 22.28], [10.072, 9.063, 18.394], [6.042, 0.438, 16.223], [9.606, 7.273, 20.143], [2.953, 5.626, 19.691], [0.517, 5.65, 21.997], [1.926, 0.322, 19.921], [6.716, 5.724, 14.189], [1.961, 7.516, 19.59], [0.517, 2.15, 21.999], [3.05, 2.058, 19.685], [4.398, 7.296, 20.056], [9.692, 0.496, 20.083], [0.849, 7.4, 23.809], [1.994, 9.148, 23.383], [9.905, 3.899, 22.285], [9.885, 3.389, 12.629], [8.538, 7.402, 23.759], [8.538, 0.4, 23.757], [7.097, 3.938, 19.96], [5.884, 0.466, 18.453], [4.657, 0.403, 22.281], [8.253, 2.167, 19.733], [5.767, 9.152, 21.993], [6.968, 2.262, 18.05], [8.489, 5.654, 21.799], [7.098, 0.472, 20.094], [6.766, 5.516, 18.045], [4.441, 0.473, 20.104], [8.206, 6.217, 16.092], [1.082, 0.935, 12.392], [1.666, 2.172, 18.145], [5.376, 3.456, 15.309], [6.657, 7.293, 12.851], [9.658, 6.641, 14.852], [7.779, 10.161, 17.894], [6.874, 7.658, 16.593], [3.548, 8.414, 10.435], [7.873, 4.248, 15.872], [0.222, 7.372, 13.333], [5.618, 9.056, 15.507], [1.893, 3.778, 20.101], [2.488, 8.767, 15.916], [4.404, 2.086, 17.99], [4.132, 1.734, 15.714], [4.262, 5.461, 18.159], [8.388, 1.217, 16.484], [0.729, 0.711, 14.395], [7.335, 3.122, 13.565], [9.57, 2.192, 18.107]]}, "structure_after_r2SCAN": {"cell_angstrom": [10.5, 10.5, 29.0], "elements": "Si Si O O Si O Si O O O O O Si O O O Si O O O O Si O O Si O O O O O Si O O O O O O Si O O Si O O O Si O O O O O O Si O Si O O O Si O Si Si O Si Si Si Si Si O Si O Si O O O O Hf O Hf O O Hf O O Hf Hf Hf O Hf Hf O Hf O O O O O O O O Hf Hf O O O Hf Hf O Hf O O O O O Hf O O Hf Hf O O O Hf O O O O O Hf O O O Hf Hf O O O O Hf Hf Hf O O O O O O Sn O O O Sn O O O O O Sn Sn O Sn O Tm O Tm Sn O O", "tags": "11101100101010010100111100111001100011101110011100100000011110100000011022212222111112112111122221212221221222112112221111211121112221221121212111111111111111111111111", "positions_angstrom": [[9.048, 8.736, 11.05], [10.102, 4.659, 11.327], [9.476, 7.8, 9.825], [8.092, 8.083, 7.655], [0.174, 2.701, 8.992], [4.02, 5.819, 11.357], [3.524, 4.917, 7.681], [3.116, 3.634, 6.736], [1.627, 10.002, 9.884], [4.098, 6.416, 5.189], [4.239, 3.115, 11.3], [0.769, 2.7, 5.76], [0.695, 0.372, 10.88], [2.774, 8.664, 6.159], [2.64, 6.227, 7.322], [7.712, 1.54, 9.544], [5.498, 5.743, 5.821], [0.242, 3.997, 9.975], [1.29, 6.825, 5.233], [4.812, 10.078, 5.753], [4.938, 7.805, 12.704], [4.443, 4.536, 10.498], [0.37, 5.964, 11.818], [3.794, 0.446, 10.718], [6.309, 0.128, 5.947], [5.06, 5.32, 7.328], [10.924, 0.591, 16.052], [2.395, 7.511, 12.635], [3.46, 4.52, 9.222], [6.863, 2.955, 7.39], [2.055, 2.389, 6.716], [5.18, 1.98, 9.162], [8.954, 7.789, 12.378], [10.346, 6.828, 7.574], [1.585, 2.335, 8.274], [8.13, 5.674, 8.668], [9.702, 1.707, 14.207], [7.532, 0.796, 10.97], [6.075, 1.182, 11.549], [6.619, 6.899, 5.765], [8.986, 2.522, 13.007], [10.373, 1.389, 9.905], [7.134, 9.095, 13.644], [3.594, 10.123, 8.188], [2.75, 7.057, 5.928], [8.486, 4.801, 11.08], [6.024, 4.57, 10.069], [6.931, 6.88, 10.812], [6.418, 1.572, 5.188], [9.166, 7.465, 5.333], [8.636, 1.382, 11.949], [3.431, 10.082, 6.582], [10.021, 4.987, 5.823], [7.791, 7.989, 6.048], [2.642, 0.963, 6.218], [6.151, 4.342, 5.214], [6.517, 0.387, 7.532], [3.718, 7.383, 11.722], [7.763, 9.69, 10.796], [3.21, 9.787, 9.744], [4.779, 1.699, 10.707], [9.66, 3.036, 7.743], [7.366, 5.471, 10.125], [9.029, 7.041, 8.494], [10.364, 6.546, 5.963], [6.956, 3.012, 5.757], [6.589, 1.735, 8.418], [8.534, 3.008, 5.361], [9.867, 3.431, 6.168], [10.292, 9.65, 11.51], [7.19, 4.258, 14.627], [7.341, 9.453, 5.495], [6.696, 7.575, 23.391], [9.088, 9.324, 21.383], [3.888, 0.574, 23.338], [1.081, 0.548, 17.955], [6.367, 2.325, 21.58], [10.505, 0.571, 21.869], [6.695, 0.575, 23.391], [3.839, 9.326, 21.381], [1.012, 7.409, 17.833], [10.195, 4.13, 19.718], [2.005, 5.568, 17.888], [1.055, 3.901, 18.257], [8.721, 5.986, 19.276], [7.84, 9.324, 22.968], [1.421, 9.366, 14.132], [6.194, 4.036, 17.958], [5.254, 7.575, 21.864], [2.751, 9.825, 17.335], [3.746, 9.378, 19.191], [9.896, 6.062, 17.529], [4.789, 7.897, 15.932], [6.367, 5.824, 21.579], [3.838, 2.326, 21.382], [1.446, 0.571, 23.394], [3.838, 5.828, 21.382], [4.991, 3.978, 19.653], [9.136, 4.076, 23.343], [8.994, 9.409, 19.222], [2.592, 5.822, 22.969], [6.696, 4.076, 23.392], [1.116, 9.323, 21.581], [2.644, 1.999, 14.735], [7.841, 5.824, 22.969], [2.591, 2.322, 22.969], [5.446, 9.379, 17.924], [7.84, 2.324, 22.969], [1.446, 4.073, 23.397], [3.887, 4.074, 23.337], [7.681, 7.75, 19.067], [1.846, 7.476, 16.088], [9.088, 2.326, 21.384], [5.988, 7.366, 17.734], [4.298, 10.273, 14.835], [3.888, 7.575, 23.34], [10.504, 7.572, 21.869], [5.255, 4.076, 21.865], [10.619, 9.215, 17.997], [6.532, 0.688, 15.883], [10.181, 7.443, 19.749], [3.525, 5.789, 19.286], [1.116, 5.822, 21.582], [2.5, 0.491, 19.534], [7.103, 5.833, 14.078], [2.528, 7.683, 19.173], [1.115, 2.323, 21.584], [3.604, 2.246, 19.297], [4.966, 7.484, 19.643], [10.264, 0.659, 19.68], [1.448, 7.572, 23.394], [2.593, 9.321, 22.968], [10.504, 4.072, 21.87], [10.094, 3.568, 12.533], [9.137, 7.575, 23.344], [9.137, 0.573, 23.342], [7.654, 4.165, 19.455], [6.427, 0.642, 18.131], [5.255, 0.576, 21.866], [8.802, 2.384, 19.349], [6.366, 9.325, 21.578], [7.498, 2.403, 17.696], [9.088, 5.826, 21.384], [7.678, 0.651, 19.728], [7.332, 5.731, 17.525], [5.008, 0.638, 19.719], [8.633, 6.346, 15.885], [1.296, 1.114, 12.164], [2.211, 2.34, 17.759], [5.942, 3.75, 15.543], [6.87, 7.378, 12.725], [10.092, 6.874, 14.732], [8.282, 10.291, 17.524], [7.396, 7.922, 16.222], [3.641, 8.331, 10.361], [8.533, 4.346, 15.558], [0.487, 7.501, 13.124], [6.087, 9.318, 15.244], [2.448, 3.957, 19.703], [2.985, 8.899, 15.482], [4.919, 2.224, 17.634], [4.567, 1.914, 15.443], [4.82, 5.663, 17.748], [8.854, 1.399, 16.181], [1.155, 0.902, 14.15], [7.552, 3.15, 13.491], [10.106, 2.382, 17.753]]}, "notes_on_the_results": {"known_limit": "Where our DFT code holds a lanthanide's 4f shell in the core, it uses pslibrary's PAW files with an added f projector. That projector was set by agreement with VASP, so a repeat in VASP isn't wholly independent. "}, "run_times": ["melt and quench of 2 cells with the learned potential PET-MAD, 64 runs (167 atoms): 2,134 to 5,450 s each on 4 vCPUs (AMD EPYC, Intel Xeon).", "r²SCAN relaxation in our DFT code, 127 runs (167 atoms): 148 to 1,973 s each on 16 vCPUs (AMD EPYC, Intel Xeon).", "HSE06 single point in our DFT code, 4 runs (167 atoms): 492 to 807 s each on 16 vCPUs (AMD EPYC)."]}